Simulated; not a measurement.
{"formula": "AcUHfO6", "space_group": "P-31c", "property": "band gap", "method": {"name": "HSE06, without phonons or spin–orbit coupling", "program": "dft", "known_error": "We have no test on such magnets, and in our tests on four magnetic dioxides of actinides HSE06 missed the measured gap by 0.3 eV on average."}, "notes": ["HSE06's band edges were sought on its k-mesh, at points where the ground state's bands lie at or near their edges, and where its own levels pointed to a narrower gap. So a place that symmetry doesn't fix is usually taken from those bands, and is only rough.", "Spin–orbit coupling, which is left out, splits a partly filled f shell, and may change this gap markedly.", "Coordinates of k are in the reciprocal axes of the conventional cell.", "The remaining notes are on the crystal's structure and ground state.", "The ground state's moments on uranium are the spins alone, without the orbital moments that spin–orbit coupling brings. The real moments on uranium, and their order, may be quite different, or they may vanish.", "r²SCAN+U can choose the wrong magnetic order, or give one to a crystal that really has none."], "caution": "The crystal's structure or ground state is in some doubt; see the notes after the results.", "structure": {"cell": {"a": 5.686, "c": 10.419}, "sites": [["Ac", "2b", 0, 0, 0], ["U", "2c", "1/3", "2/3", 0.25], ["Hf", "2d", "2/3", "1/3", 0.25], ["O", "12i", 0.0084, 0.3704, 0.6432]], "relaxed_in": "r²SCAN+U (U = 1 eV on uranium)", "starting_structure": "a calculated one from the Alexandria database"}, "values": {"band_gap_eV": 3.86, "gap_type": "direct", "valence_top_at": "near k = (0.26, 0, 0)", "conduction_bottom_at": "near k = (0.26, 0, 0)", "least_direct_gap_eV": 3.86, "band_gap_with_spin_orbit_eV": null, "sizes_of_the_largest_moments_within_atomic_spheres_μB": {"U": 0.88}}, "ground_state": {"method": "r²SCAN+U", "program": "dft", "energy_above_hull_meV_per_atom": 60, "band_gap_eV": 2.58, "band_gap_with_spin_orbit_eV": 2.34, "magnetic_order": "ferromagnetic", "kind_of_order_is_decided_in_this_method": false}, "notes_on_the_results": {"notes": ["Both edges belong to the majority spin.", "The valence bands are as high at Γ, to within 0.01 eV.", "HSE06 with spin–orbit coupling isn't set up here for magnets. The change that the coupling makes in r²SCAN+U would leave a gap of 3.62 eV, but what it does to this partly filled shell there needn't hold in HSE06.", "The remaining notes are on the crystal's structure and ground state.", "The magnetic order is undecided, since the lowest states are too close to rank with confidence."]}, "run_times": {"this_property": ["HSE06 single point with band energies, 2 runs (18 atoms, 18 k-points, bands at 3 k-points, spin-polarised): 4.1 to 7.8 min each on 32 vCPUs (Intel Xeon).", "PBEsol+U single point, 2 runs (18 atoms, 12 k-points, spin-polarised): 17 to 22 s each on 4 vCPUs (Intel Xeon).", "PBEsol+U search for the lowest filling of the orbitals (18 atoms, 12 k-points, spin-polarised, light settings): 53 s on 4 vCPUs (Intel Xeon).", "Together these used 6.4 vCPU-hours."]}}